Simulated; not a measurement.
{"formula": "EuPO4", "space_group": "P2_1/c", "property": "Bader charges", "method": {"name": "r²SCAN, with Bader's analysis of the density", "program": "our DFT code", "known_error": "In our tests on over 100 crystals, our DFT code's and VASP's mean charges of an element differed by 0.01 e in the median, and by about 0.3 e at most, in perchlorates, where our DFT code's match a calculation with all the electrons."}, "notes": ["A Bader charge is not an oxidation state: in a salt it's usually smaller, and in an alloy it also counts how the atoms share the space.", "Our own script averages the atoms' charges, and gives any maximum of the density on a bond between two like atoms of a non-metal or metalloid to those atoms.", "The remaining notes are on the crystal's structure and ground state.", "r²SCAN puts Eu's filled 4f levels too high, which narrows the gap of a compound of divalent Eu or closes it, and its volume can be 5% too small. It also binds trivalent Eu too weakly, by about 0.6 eV for each Eu atom beyond its usual error, in our test against measurement.", "Beside the open 4f shell of trivalent Ce, Eu or Yb, the gap in r²SCAN usually opens at the 4f levels, and was 4 to 8 times too narrow in our tests on five oxides.", "r²SCAN can choose the wrong magnetic order, or give one to a crystal that really has none."], "caution": "The crystal's structure or ground state is in some doubt; see the notes after the results.", "values": {"mean_charges_e": {"Eu": 2.23, "P": 3.88, "O": -1.53}, "mean_basin_volumes_Å3": {"Eu": 14.6, "P": 2.7, "O": 13.5}}, "structure": {"cell": {"a": 6.365, "b": 6.909, "c": 8.056, "beta": 126.37}, "sites": [["Eu", "4e", 0.1841, 0.1581, 0.2788], ["P", "4e", 0.3099, 0.6626, 0.1969], ["O", "4e", 0.1196, 0.6641, 0.6168], ["O", "4e", 0.1882, 0.5052, 0.2502], ["O", "4e", 0.3395, 0.6031, 0.0278], ["O", "4e", 0.409, 0.2122, 0.1217]], "relaxed_in": "r²SCAN", "starting_structure": "a measured one from the Crystallography Open Database"}, "ground_state": {"method": "r²SCAN", "program": "our DFT code", "energy_above_hull_meV_per_atom": 0, "magnetic_order": "ferromagnetic"}, "notes_on_the_results": {"notes": ["The remaining notes are on the crystal's structure and ground state.", "Its Eu has a moment of about 6 μB, which marks it as trivalent, or nearly so. The real trivalent ion has no moment in its ground state, since its orbital moment, which is left out here, cancels its spin. r²SCAN also puts its one empty majority-spin 4f level at or just above the Fermi level, which closes any real gap or makes it far too narrow."]}, "run_times": {"this_property": ["Our DFT code, r²SCAN single point with Bader charges (24 atoms, 144 k-points, spin-polarised): 84 s on 16 vCPUs (AMD EPYC)."]}}